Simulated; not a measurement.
{"formula": "Rb2HfCl4F2", "space_group": "C2/m", "property": "spin–orbit splittings at the band edges", "method": {"name": "r²SCAN with spin–orbit coupling", "program": "dft", "known_error": "In our tests on 11 semiconductors with no atom heavier than tellurium, r²SCAN's split-off energies were typically 5% under the measured ones (in Carrier and Wei, arXiv:cond-mat/0403409), while its gaps are usually too narrow, and its spin splittings have had only one test against measurement (Sakano et al., arXiv:1205.3005)."}, "notes": ["The bands, and so the gap, were made self-consistent with spin–orbit coupling, with no atom moved.", "The crystal has an inversion, which with time reversal keeps every level twofold, so no band's spins are split.", "Coordinates of k are in the reciprocal axes of the conventional cell.", "The remaining notes are on the crystal's structure and ground state.", "The gap of a halide in r²SCAN+rVV10 is typically 25 to 35% too narrow, by our tests."], "values": {"r²SCAN_gap_without_the_coupling_eV": 4.73, "r²SCAN_gap_with_the_coupling_eV": 4.72, "valence_top_at": "zone-boundary point k = (0, 0, 0.5)", "conduction_bottom_at": "Γ", "valence_spin_splitting_meV": 0, "valence_spin_splitting_coefficient_α_eV_Å": 0, "conduction_spin_splitting_meV": 0, "conduction_spin_splitting_coefficient_α_eV_Å": 0}, "structure": {"cell": {"a": 11.284, "b": 7.103, "c": 5.592, "beta": 101.02}, "sites": [["Rb", "4i", 0.332, 0, 0.6746], ["Hf", "2a", 0, 0, 0], ["Cl", "8j", 0.0988, 0.2487, 0.7994], ["F", "4i", 0.1395, 0, 0.2727]], "relaxed_in": "r²SCAN+rVV10", "starting_structure": "a calculated one from the Alexandria database"}, "ground_state": {"method": "r²SCAN+rVV10", "program": "dft", "energy_above_hull_meV_per_atom": 22, "magnetic_order": "none"}, "notes_on_the_results": {"notes": ["Without the coupling, neither edge is a threefold level that lies clear of the other bands, so no split-off energy is given."]}, "run_times": {"this_property": ["r²SCAN single point, 2 runs (9 atoms): 7 s (50 k-points) and 20 s (192 k-points) on 4 vCPUs (Intel Xeon).", "r²SCAN single point with band energies, 2 runs (9 atoms, 50 k-points): 8 s (bands at 32 k-points) and 19 s (bands at 97 k-points) on 4 vCPUs (Intel Xeon).", "r²SCAN+SOC single point with band energies (9 atoms, 50 k-points, with a search for the band edges over many further k-points): 14 s on 16 vCPUs (Intel Xeon).", "Together these used 7.3 vCPU-minutes."]}}